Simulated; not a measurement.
{"formula": "AuInZrTe3", "space_group": "P2_1/m", "property": "spin–orbit splittings at the band edges", "method": {"name": "r²SCAN with spin–orbit coupling", "program": "dft", "known_error": "In our tests on 11 semiconductors with no atom heavier than tellurium, r²SCAN's split-off energies were typically 5% under the measured ones (in Carrier and Wei, arXiv:cond-mat/0403409), while its gaps are usually too narrow, and its spin splittings have had only one test against measurement (Sakano et al., arXiv:1205.3005)."}, "notes": ["The bands, and so the gap, were made self-consistent with spin–orbit coupling, with no atom moved.", "The crystal has an inversion, which with time reversal keeps every level twofold, so no band's spins are split.", "Coordinates of k are in the reciprocal axes of the conventional cell.", "The remaining notes are on the crystal's structure and ground state.", "Without spin–orbit coupling, a narrow gap in r²SCAN+rVV10 of a compound of Sb, Te, Hg or Tl can be too wide as well as too narrow."], "structure": {"cell": {"a": 8.551, "b": 4.111, "c": 10.381, "beta": 109.75}, "sites": [["Au", "2e", 0.083, 0.25, 0.1055], ["In", "2e", 0.266, 0.25, 0.7799], ["Zr", "2e", 0.7085, 0.25, 0.6785], ["Te", "2e", 0.0705, 0.25, 0.3634], ["Te", "2e", 0.5556, 0.25, 0.3722], ["Te", "2e", 0.7249, 0.25, 0.957]], "relaxed_in": "r²SCAN+rVV10", "starting_structure": "a calculated one from the Alexandria database"}, "values": {"r²SCAN_gap_without_the_coupling_eV": 0.09, "r²SCAN_gap_with_the_coupling_eV": 0.07, "valence_top_at": "near k = (0.33, 0.02, −0.37)", "conduction_bottom_at": "near k = (0.21, 0, 0.13)", "valence_spin_splitting_meV": 0, "valence_spin_splitting_coefficient_α_eV_Å": 0, "conduction_spin_splitting_meV": 0, "conduction_spin_splitting_coefficient_α_eV_Å": 0}, "ground_state": {"method": "r²SCAN+rVV10", "program": "dft", "energy_above_hull_meV_per_atom": 87, "magnetic_order": "none"}, "notes_on_the_results": {"notes": ["Without the coupling, neither edge is a threefold level that lies clear of the other bands, so no split-off energy is given."]}, "run_times": {"this_property": ["r²SCAN single point, 2 runs (12 atoms): 11 s (32 k-points) and 25 s (120 k-points) on 4 vCPUs (AMD EPYC).", "r²SCAN single point with band energies, 3 runs (12 atoms, 60 k-points): from 12 s (bands at 65 k-points) to 18 s (bands at 121 k-points) on 16 vCPUs (AMD EPYC), summing to 46 s.", "r²SCAN+SOC single point with band energies (12 atoms, 48 k-points, with a search for the band edges over many further k-points): 22 s on 16 vCPUs (AMD EPYC).", "Together these used 21 vCPU-minutes."]}}